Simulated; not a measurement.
{"formula": "YFe6Al6", "space_group": "Immm", "property": "magnetic ground state among collinear orders", "method": {"name": "r²SCAN", "program": "dft", "known_error": "On metals of V to Ni other than oxides and halides in our tests, it told rightly whether a magnet has a net moment or is an antiferromagnet in 82 of 96, made strong magnets' net moments 14% too large on average, and gave moments to 13 of 22 that have no magnetic order. Its competing phases and elements may have used any of our builds. Put on one zero, their energies agreed within 0.13 meV per atom in nine of ten, but about one magnetic run in fifty ended in another state."}, "notes": ["The moments are spins alone, and a site's is that within a sphere whose radius is about 0.4 of its atom's shortest bond.", "A label such as Fe1 counts that element's sites, in the structure's order.", "The polarisation is averaged over about 0.1 eV.", "Moments that are too large can reverse the polarisation's sign, as they do in iron.", "In our tests r²SCAN made most magnetic metals' net moments too large, a few by over half. A weak moment can be several times too large, and even a large one may not be real."], "caution": "Some of these results are doubtful; see the notes after them.", "structure": {"cell": {"a": 4.968, "b": 8.604, "c": 8.631}, "sites": [["Y", "2a", 0, 0, 0], ["Fe", "4h", 0, 0.2606, 0.5], ["Fe", "8k", 0.25, 0.25, 0.25], ["Al", "4g", 0, 0.338, 0], ["Al", "4i", 0, 0, 0.3472], ["Al", "4j", 0.5, 0, 0.1964]], "relaxed_in": "r²SCAN", "starting_structure": "a calculated one from the Materials Project"}, "values": {"magnetic_order": "ferromagnetic", "kind_of_order_is_decided_in_this_method": false, "net_moment_μB_per_formula_unit": 12.28, "magnetisation_T": 0.78, "site_moments_μB": {"Y": -0.18, "Fe1": 2.38, "Fe2": 2.25, "Al1": -0.06, "Al2": -0.08, "Al3": -0.08}, "spin_polarisation_at_fermi_level_percent": 5, "list_of_orders": [{"order": "parallel spins", "energy_meV_per_magnetic_atom": 0}, {"order": "spins opposed in none of the Fe2–Fe2 pairs at 2.48 Å, none of the Fe1–Fe2 pairs at 2.49 Å and half of the Fe1–Fe1 pairs at 4.12 Å", "energy_meV_per_magnetic_atom": 4.8}, {"order": "spins opposed in none of the Fe2–Fe2 pairs at 2.48 Å, none of the Fe1–Fe2 pairs at 2.49 Å and all of the Fe1–Fe1 pairs at 4.12 Å", "energy_meV_per_magnetic_atom": 29}, {"order": "spins opposed in all of the Fe2–Fe2 pairs at 2.48 Å, half of the Fe1–Fe2 pairs at 2.49 Å and all of the Fe1–Fe1 pairs at 4.12 Å", "energy_meV_per_magnetic_atom": 268}]}, "ground_state": {"method": "r²SCAN", "program": "dft", "energy_above_hull_meV_per_atom": 0}, "notes_on_the_results": {"notes": ["By their coarse meshes of k-points, the list's energies can be several meV off.", "The magnetic order is undecided, since the lowest states are too close to rank with confidence. One of them has opposed spins and no net moment, and the values are for another.", "This is the lowest state found from 18 collinear starts. The list's distances and energies, per Fe, are from rougher runs with fewer k-points, on the structure relaxed from parallel spins. With the two compared states relaxed and with the full k-points, the best other state lies 3.7 meV per Fe higher. The best other state turns over less often than the simplest orders do, as with two layers up and two down, or unevenly, as with one spin in four. Against parallel spins, the lowest of the simplest lies at +27 meV per Fe with the full k-points. The list leaves out further states, from +109 up."]}}